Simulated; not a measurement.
{"formula": "Y2Ir2Ga", "space_group": "Immm", "property": "Bader charges", "method": {"name": "r²SCAN, with Bader's analysis of the density", "program": "our DFT code", "known_error": "In our tests on over 100 crystals, our DFT code's and VASP's mean charges of an element differed by 0.01 e in the median, and by about 0.3 e at most, in perchlorates, where our DFT code's match a calculation with all the electrons."}, "notes": ["A Bader charge is not an oxidation state: in a salt it's usually smaller, and in an alloy it also counts how the atoms share the space.", "Our own script averages the atoms' charges, and gives any maximum of the density on a bond between two like atoms of a non-metal or metalloid to those atoms.", "Electrons between the atoms, as in an electride, count as an atom's unless the density has a maximum there.", "The values leave out spin–orbit coupling."], "structure": {"cell": {"a": 4.119, "b": 5.8, "c": 8.415}, "sites": [["Y", "4i", 0, 0, 0.3009], ["Ir", "4g", 0, 0.2619, 0], ["Ga", "2b", 0, 0.5, 0.5]], "relaxed_in": "r²SCAN", "starting_structure": "a calculated one, made by putting other elements into a structure from the Materials Project or the Crystallography Open Database and relaxing it with the learned potential PET-OMat"}, "values": {"mean_charges_e": {"Y": 1.7, "Ir": -1.76, "Ga": 0.11}, "mean_basin_volumes_Å3": {"Y": 15.1, "Ir": 26.7, "Ga": 16.9}}, "ground_state": {"method": "r²SCAN", "program": "our DFT code", "energy_above_hull_meV_per_atom": 0, "magnetic_order": "none"}, "run_times": {"this_property": ["Our DFT code, r²SCAN single point with Bader charges (5 atoms, 864 k-points): 18 s on 4 vCPUs (AMD EPYC)."]}}